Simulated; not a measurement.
{"material": "amorphous Bi₆₆Nb₃₄ oxide", "nominal_atomic_percent": {"Bi": 23.24, "Nb": 11.97, "O": 64.79}, "how_its_cells_were_made": "The learned potential PET-MAD-S 1.6 cooled 6 melts of about 100 atoms (starting temperature 3900 to 4400 K) at 85 to 97 K/ps, with its pressure corrected to DFT's, to 45% of their starting temperature, and then to 300 K in a few ps. VASP, in r²SCAN+rVV10 without spin, then relaxed each glass's atoms and volume at 0 K. Springs kept the hot anions from pairing. So fast a quench leaves more disorder than a real glass has, and the composition may really crystallise or unmix.", "cell": "Number 4 of 6. One cell's values scatter about the glass's.", "atoms_in_the_cell": {"Bi": 24, "Nb": 12, "O": 66}, "structure": {"method": "A learned potential's quench, last relaxed in r²SCAN+rVV10 by our DFT code.", "cubic_cell_side_angstrom": 11.59, "positions_angstrom": {"Bi": [[10.13, 7.57, 9.44], [5.04, 6.85, 0.54], [4.83, 7.05, 6.87], [1.44, 6.47, 6.82], [3.29, 1.85, 11.23], [3.76, 8.1, 3.51], [10.43, 10.28, 3.5], [4.1, 0.54, 7.21], [9.67, 11.56, 7.31], [9.35, 8.08, 6.09], [7.38, 8.9, 2.01], [10.76, 2.58, 9.79], [3.27, 0.48, 3.6], [0.86, 2.31, 6.03], [1.78, 5.38, 1.2], [6.66, 0.59, 1.89], [3.22, 3.95, 8.47], [10.55, 5.46, 3.75], [7.36, 1.93, 9.39], [8.25, 4.45, 0.71], [7.02, 9.72, 9.21], [9.65, 4.44, 6.95], [7.1, 5.71, 3.97], [9.82, 10.73, 11.36]], "Nb": [[3.35, 4.32, 4.61], [9.15, 2.32, 4.19], [6.18, 3.68, 6.3], [1.06, 11.34, 9.1], [6.81, 5.77, 8.96], [1.2, 10.09, 6.09], [0.34, 2.28, 1.58], [5.14, 3.62, 1.89], [4.25, 10.12, 11.49], [10.62, 7.43, 1.08], [6.45, 10.3, 5.39], [1.84, 8.57, 10.16]], "O": [[6.32, 5.23, 1.8], [4.64, 1.85, 2.34], [2.58, 11.47, 5.74], [0.22, 9.75, 9.88], [1.57, 7.34, 8.8], [4.18, 4.32, 6.48], [10.1, 8.32, 4.15], [1.54, 1.09, 2.28], [7.03, 4.03, 8.1], [6.39, 7.58, 8.38], [3.13, 2.45, 4.53], [5.12, 0.08, 5.23], [10.51, 3.66, 5.1], [8.34, 10.84, 1.37], [8.32, 10.24, 5.37], [1.56, 3.08, 0.23], [0.85, 10.37, 4.23], [9.86, 1.12, 5.45], [6.42, 10.31, 3.3], [4.32, 2.54, 9.5], [4.28, 3.91, 0.32], [0.97, 7.79, 11.51], [8.7, 4.19, 3.16], [8.93, 5.96, 5.26], [8.93, 9.22, 8.51], [10.48, 6.15, 11.28], [1.77, 1.33, 9.73], [0.28, 4.1, 2.26], [5.6, 4.0, 4.25], [5.68, 2.06, 6.94], [10.82, 0.46, 9.37], [6.98, 5.63, 10.79], [8.13, 11.52, 9.97], [9.33, 8.51, 11.21], [5.73, 8.57, 5.44], [7.87, 3.31, 5.58], [9.14, 2.1, 8.17], [3.91, 10.5, 1.62], [3.38, 4.51, 2.67], [6.81, 2.81, 1.13], [10.41, 1.95, 2.86], [9.23, 6.67, 2.08], [6.4, 5.77, 6.31], [2.68, 2.21, 7.25], [7.67, 1.36, 3.55], [10.98, 6.54, 6.75], [1.62, 4.62, 5.14], [0.08, 3.48, 7.62], [8.7, 3.02, 10.61], [4.85, 5.51, 8.77], [2.11, 10.15, 8.0], [8.7, 6.15, 8.66], [10.77, 9.36, 1.59], [10.98, 9.64, 6.52], [5.95, 8.95, 0.34], [3.72, 8.32, 10.66], [0.39, 0.27, 7.19], [3.86, 6.35, 4.72], [5.17, 11.48, 10.73], [1.89, 8.33, 5.9], [6.44, 10.62, 7.33], [2.49, 10.52, 10.63], [3.21, 7.1, 1.73], [5.63, 7.6, 2.62], [0.41, 6.75, 2.21], [10.85, 1.54, 0.25]]}}, "density": {"method": "The volume that VASP's r²SCAN+rVV10 gave after the learned potential's quench.", "known_error": "It was 4% from the measured density (root mean square) in 45 oxide glasses and dense films.", "g_per_cm3": 7.67}, "thermal_conductivity": {"method": "Calculated by the harmonic theory of Allen and Feldman, in r²SCAN+rVV10 without spin, by our plane-wave PAW DFT code. That relaxed the cell's atoms again at its volume, to 0.003 eV/Å, and found its force constants by perturbation theory, at 500 eV and Γ. They were interpolated to 4×4×4 wavevectors, with the long-ranged forces of the Born charges. A mode's diffusivity sums its couplings to the others by the heat flux, and we gave that sum's delta function a Gaussian's standard deviation of 0.86 meV, which is four spacings of the lower half of the modes. The modes have Bose–Einstein statistics, and the structure is frozen at every temperature. Anharmonicity, the long free paths of sound waves, any electrons' heat and a film's interfaces are left out.", "known_error": "It usually reads low, and it failed its check on films. For about 55 bulk oxide glasses at room temperature, it gave a median 0.8 of the measured value, and 0.65 to 1.1 for eight in ten. About a quarter of those were measured as diffusivities, which we multiplied by our own heat capacities. For 19 oxide and nitride films the median was 0.8 too, but that range was 0.5 to 1.6, and it predicted the changes between one laboratory's films no better than assuming none. In–Zn and In–Ga–Zn oxides read 0.45 to 0.75, and no oxide of Hf or Zr could be checked. Other temperatures are nearly unchecked, and the cold values can be much lower still, as Si₃N₄'s was at 100 K.", "at_300_k_w_per_m_k": 0.638, "along_x_y_and_z_at_300_k_w_per_m_k": [0.622, 0.622, 0.671], "by_temperature_w_per_m_k": {"100 K": 0.34, "150 K": 0.453, "200 K": 0.536, "250 K": 0.596, "300 K": 0.638, "400 K": 0.691, "500 K": 0.721, "600 K": 0.739}}, "dielectric_response": {"method": "Perturbation theory in r²SCAN+rVV10 by our DFT code, on a shifted 2×2×2 mesh, with the ions' part from the harmonic modes at Γ. One soft mode can dominate that part in a cell.", "known_error": "These weren't themselves checked against measurements. In 356 oxide cells both constants were a median 2% above those of a method in VASP, whose static constant erred by about 25% against measured oxides. That one was 1.6 to 1.8 times too high for five of nine films with much La or Zr, and only 0.4 to 0.6 of the four highest measured constants, those of Nb₂O₅, SrTa₂O₆, LaLuO₃ and a bismuth borate.", "electronic_dielectric_constant": 5.42, "static_dielectric_constant": 43.6, "mean_born_charges_e": {"Bi": 4.43, "Nb": 6.02, "O": -2.71}}, "run_times": ["r²SCAN+rVV10 relaxation, perturbation theory with a field and Allen–Feldman sums in our DFT code (102 atoms): 772 s on 16 vCPUs (AMD EPYC)."]}